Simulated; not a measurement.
{"series": "CO2*, on the clean faces of conductors", "what_changes": "the face", "about": "These values are gathered from the members' own records, and the series may have further members that aren't given here. A pair of members is compared in the methods that have both. The methods disagree on it if two put it in opposite orders, each by more than any stated margin, and it's otherwise too close to tell if one is within that margin. Signs are counted likewise. A percentage is null where the mean size is within the margin. Agreement between methods doesn't show that they're right.", "quantities": [{"quantity": "the energy of CO2(g) → CO2*, in eV", "methods_and_checks": ["Plane-wave PAW DFT. rev-vdW-DF2 made the structures and vibrations, from starts that learned potentials proposed, and r²SCAN+rVV10, optB88-vdW and RPBE are single points on those structures. optB88-vdW is close kin to rev-vdW-DF2, so their agreement shows little, and RPBE has no dispersion, so it binds large fragments too weakly. A star marks what is adsorbed. Each fragment is alone in its cell on a clean face, where a film that grows is crowded and rough. Energies are electronic, with no zero-point energy unless they say so. Against 9 binding energies of H, O and small molecules on Ru, Rh and Ir, derived from measurements, the mean absolute error was 0.33 eV (29% of the mean size) in rev-vdW-DF2, 0.49 (43%) in r²SCAN+rVV10, 0.33 (29%) in optB88-vdW and 0.29 (25%) in RPBE. In rev-vdW-DF2, all of them were too strong. RPBE's error is mostly that of NH₃ and two alkanes, which it binds too weakly or not at all. In rev-vdW-DF2, 7 differences between them of over 0.2 eV (0.61 on average) were 25% off, and 100% had the right sign. So rev-vdW-DF2 missed our pass mark (0.2 eV and 25%, with differences under 50% off and 85% right in sign). Trends between faces are barely tested. No measured case had a halogen, a precursor or a large ligand, or was on Mo or a compound."], "members": [{"member": "Al₃Sc(111)", "rev-vdW-DF2": -1.23, "r²SCAN+rVV10": -1.32, "optB88-vdW": -1.35, "RPBE": -0.19}, {"member": "Al₃Ta(110)", "rev-vdW-DF2": -0.99, "r²SCAN+rVV10": -1.03, "optB88-vdW": -1.03, "RPBE": -0.19}, {"member": "Al₃Ti(110)", "rev-vdW-DF2": -0.83, "r²SCAN+rVV10": -0.85, "optB88-vdW": -0.89, "RPBE": 0.0}, {"member": "Co(0001)", "rev-vdW-DF2": -0.16, "r²SCAN+rVV10": -0.23, "optB88-vdW": -0.21, "RPBE": 0.07}, {"member": "CoAl(110)", "rev-vdW-DF2": -0.89, "r²SCAN+rVV10": -1.02, "optB88-vdW": -0.91, "RPBE": 0.01}, {"member": "CoSi₂(110)", "rev-vdW-DF2": -0.69, "r²SCAN+rVV10": -0.97, "optB88-vdW": -0.64, "RPBE": 0.19}, {"member": "CoSi₂(111)", "rev-vdW-DF2": -0.68, "r²SCAN+rVV10": -0.91, "optB88-vdW": -0.63, "RPBE": 0.07}, {"member": "CsCl-type RuSi(110)", "rev-vdW-DF2": -0.16, "r²SCAN+rVV10": -0.23, "optB88-vdW": -0.21, "RPBE": 0.09}, {"member": "Cu(111)", "rev-vdW-DF2": -0.14, "r²SCAN+rVV10": -0.21, "optB88-vdW": -0.19, "RPBE": 0.08}, {"member": "D0₂₃-ZrAl₃(110)", "rev-vdW-DF2": -1.02, "r²SCAN+rVV10": -1.05, "optB88-vdW": -1.07, "RPBE": -0.24}, {"member": "HfN(100)", "rev-vdW-DF2": -1.69, "r²SCAN+rVV10": -2.14, "optB88-vdW": -1.83, "RPBE": -1.07}, {"member": "HfSi(210)", "rev-vdW-DF2": -1.38, "r²SCAN+rVV10": -1.51, "optB88-vdW": -1.41, "RPBE": -0.58}, {"member": "Ir(100)", "rev-vdW-DF2": -0.3, "r²SCAN+rVV10": -0.59, "optB88-vdW": -0.24, "RPBE": 0.64}, {"member": "Ir(111)", "rev-vdW-DF2": -0.17, "r²SCAN+rVV10": -0.26, "optB88-vdW": -0.22, "RPBE": 0.1}, {"member": "Ir(211)", "rev-vdW-DF2": -0.62, "r²SCAN+rVV10": -0.79, "optB88-vdW": -0.61, "RPBE": -0.07}, {"member": "IrAl(110)", "rev-vdW-DF2": -0.51, "r²SCAN+rVV10": -0.68, "optB88-vdW": -0.55, "RPBE": 0.33}, {"member": "IrSi(011)", "rev-vdW-DF2": -0.97, "r²SCAN+rVV10": -1.22, "optB88-vdW": -0.95, "RPBE": -0.3}, {"member": "MnP-type RhSi(011)", "rev-vdW-DF2": -0.76, "r²SCAN+rVV10": -0.91, "optB88-vdW": -0.77, "RPBE": -0.08}, {"member": "Mo(110)", "rev-vdW-DF2": -1.55, "r²SCAN+rVV10": -1.77, "optB88-vdW": -1.54, "RPBE": -0.58}, {"member": "Mo(111)", "rev-vdW-DF2": -2.0, "r²SCAN+rVV10": -2.23, "optB88-vdW": -2.03, "RPBE": -1.29}, {"member": "Mo(321)", "rev-vdW-DF2": -2.07, "r²SCAN+rVV10": -2.34, "optB88-vdW": -2.05, "RPBE": -1.08}, {"member": "Mo₃Si(110)", "rev-vdW-DF2": -0.44, "r²SCAN+rVV10": -0.48, "optB88-vdW": -0.45, "RPBE": 0.41}, {"member": "Mo₅Si₃(110)", "rev-vdW-DF2": -0.62, "r²SCAN+rVV10": -0.72, "optB88-vdW": -0.67, "RPBE": 0.21}, {"member": "NbSi₂(10-12)", "note": "It moves an atom of the slab by 1.4 Å, so it doesn't simply lie on the face as that was cut. In DFT 1 of its 5 starts didn't stay whole, and the lowest of those became CO* + O*, so this minimum may be a high and short-lived one, whose energy is no guide to how strongly the face binds it.", "rev-vdW-DF2": -0.56, "r²SCAN+rVV10": -0.64, "optB88-vdW": -0.66, "RPBE": 0.23}, {"member": "Ni(111)", "rev-vdW-DF2": -0.15, "r²SCAN+rVV10": -0.22, "optB88-vdW": -0.21, "RPBE": 0.08}, {"member": "NiAl(100)", "rev-vdW-DF2": -2.13, "r²SCAN+rVV10": -2.4, "optB88-vdW": -2.22, "RPBE": -1.32}, {"member": "NiAl(110)", "rev-vdW-DF2": -0.7, "r²SCAN+rVV10": -0.89, "optB88-vdW": -0.74, "RPBE": 0.19}, {"member": "NiSi(010)", "rev-vdW-DF2": -1.03, "r²SCAN+rVV10": -1.31, "optB88-vdW": -1.06, "RPBE": -0.38}, {"member": "NiSi(111)", "rev-vdW-DF2": -0.89, "r²SCAN+rVV10": -1.07, "optB88-vdW": -0.94, "RPBE": -0.3}, {"member": "NiSi₂(111)", "rev-vdW-DF2": -0.27, "r²SCAN+rVV10": -0.36, "optB88-vdW": -0.3, "RPBE": 0.54}, {"member": "Ni₂Al₃(10-11)", "rev-vdW-DF2": -1.88, "r²SCAN+rVV10": -2.06, "optB88-vdW": -2.0, "RPBE": -1.2}, {"member": "Pt(111)", "rev-vdW-DF2": -0.17, "r²SCAN+rVV10": -0.26, "optB88-vdW": -0.23, "RPBE": 0.1}, {"member": "PtSi(011)", "rev-vdW-DF2": -0.49, "r²SCAN+rVV10": -0.7, "optB88-vdW": -0.52, "RPBE": -0.01}, {"member": "Rh(100)", "rev-vdW-DF2": -0.43, "r²SCAN+rVV10": -0.75, "optB88-vdW": -0.4, "RPBE": 0.47}, {"member": "Rh(111)", "rev-vdW-DF2": -0.17, "r²SCAN+rVV10": -0.27, "optB88-vdW": -0.23, "RPBE": 0.11}, {"member": "Rh(211)", "rev-vdW-DF2": -0.69, "r²SCAN+rVV10": -1.05, "optB88-vdW": -0.61, "RPBE": 0.37}, {"member": "RhAl(110)", "rev-vdW-DF2": -0.48, "r²SCAN+rVV10": -0.53, "optB88-vdW": -0.55, "RPBE": 0.32}, {"member": "Ru(0001)", "rev-vdW-DF2": -0.5, "r²SCAN+rVV10": -0.74, "optB88-vdW": -0.45, "RPBE": 0.37}, {"member": "Ru(10-11)", "rev-vdW-DF2": -0.86, "r²SCAN+rVV10": -1.14, "optB88-vdW": -0.79, "RPBE": 0.15}, {"member": "Ru(10-15)", "rev-vdW-DF2": -1.19, "r²SCAN+rVV10": -1.48, "optB88-vdW": -1.13, "RPBE": -0.19}, {"member": "RuAl(100)", "rev-vdW-DF2": -1.67, "r²SCAN+rVV10": -1.78, "optB88-vdW": -1.69, "RPBE": -0.9}, {"member": "RuAl(110)", "rev-vdW-DF2": -0.64, "r²SCAN+rVV10": -0.8, "optB88-vdW": -0.65, "RPBE": 0.13}, {"member": "ScSi(010)", "rev-vdW-DF2": -2.3, "r²SCAN+rVV10": -2.44, "optB88-vdW": -2.41, "RPBE": -1.39}, {"member": "TaSi₂(10-12)", "note": "It moves an atom of the slab by 1.4 Å, so it doesn't simply lie on the face as that was cut. In DFT 1 of its 5 starts didn't stay whole, and the lowest of those became CO* + O*, so this minimum may be a high and short-lived one, whose energy is no guide to how strongly the face binds it.", "rev-vdW-DF2": -0.66, "r²SCAN+rVV10": -0.78, "optB88-vdW": -0.71, "RPBE": 0.28}, {"member": "TiN(100)", "rev-vdW-DF2": -0.89, "r²SCAN+rVV10": -1.15, "optB88-vdW": -0.91, "RPBE": -0.04}, {"member": "Ti₅Si₃(0001)", "note": "It has no spin in r²SCAN+rVV10, which would make the slab a stronger magnet. Its energy includes rev-vdW-DF2's change with spin less the clean slab's, of -0.02 eV. It had the program's warning on its electronic state: unconfirmed state.", "rev-vdW-DF2": -2.26, "r²SCAN+rVV10": -2.46, "optB88-vdW": -2.25, "RPBE": -1.46}, {"member": "W(110)", "rev-vdW-DF2": -1.63, "r²SCAN+rVV10": -1.89, "optB88-vdW": -1.58, "RPBE": -0.7}, {"member": "ZrSi₂(021)", "rev-vdW-DF2": -0.79, "r²SCAN+rVV10": -0.8, "optB88-vdW": -0.81, "RPBE": 0.1}, {"member": "hexagonal MoSi₂(10-11)", "rev-vdW-DF2": -0.63, "r²SCAN+rVV10": -0.72, "optB88-vdW": -0.61, "RPBE": 0.27}, {"member": "tetragonal MoSi₂(110)", "rev-vdW-DF2": -0.94, "r²SCAN+rVV10": -1.12, "optB88-vdW": -0.94, "RPBE": -0.01}, {"member": "tetragonal MoSi₂(112)", "rev-vdW-DF2": -0.85, "r²SCAN+rVV10": -0.92, "optB88-vdW": -0.83, "RPBE": -0.12}, {"member": "tetragonal WSi₂(112)", "rev-vdW-DF2": -0.99, "r²SCAN+rVV10": -1.12, "optB88-vdW": -0.96, "RPBE": -0.25}, {"member": "β-Mo₂N(001)", "rev-vdW-DF2": -1.93, "r²SCAN+rVV10": -2.2, "optB88-vdW": -1.94, "RPBE": -0.96}, {"member": "γ-TiAl(110)", "rev-vdW-DF2": -1.19, "r²SCAN+rVV10": -1.26, "optB88-vdW": -1.28, "RPBE": -0.21}, {"member": "δ-Ni₂Si(100)", "rev-vdW-DF2": -0.42, "r²SCAN+rVV10": -0.65, "optB88-vdW": -0.38, "RPBE": 0.21}, {"member": "ε-TaN(10-11)", "rev-vdW-DF2": -2.57, "r²SCAN+rVV10": -2.9, "optB88-vdW": -2.61, "RPBE": -1.56}, {"member": "η₂-CuAl(001)", "rev-vdW-DF2": -1.56, "r²SCAN+rVV10": -1.64, "optB88-vdW": -1.72, "RPBE": -0.77}, {"member": "θ-CuAl₂(001)", "rev-vdW-DF2": -1.43, "r²SCAN+rVV10": -1.71, "optB88-vdW": -1.57, "RPBE": -0.69}, {"member": "θ-CuAl₂(101)", "rev-vdW-DF2": -0.74, "r²SCAN+rVV10": -0.84, "optB88-vdW": -0.82, "RPBE": 0.09}], "agreement": {"margin": 0.05, "all methods but RPBE": {"on_each_member's_sign": {"agree": 59, "disagree": 0}, "on_each_pair's_order": {"agree": 1482, "disagree": 55, "too_close_to_tell": 174}}, "all methods": {"on_each_member's_sign": {"agree": 27, "disagree": 27, "too_close_to_tell": 5}, "on_each_pair's_order": {"agree": 1285, "disagree": 233, "too_close_to_tell": 193}}, "r²SCAN+rVV10 against rev-vdW-DF2": {"on_each_member's_sign": {"agree": 59, "disagree": 0}, "on_each_pair's_order": {"agree": 1529, "disagree": 26, "too_close_to_tell": 156}, "mean_difference": -0.169, "mean_absolute_difference_as_percent_of_the_mean_size": 17.6, "mean_absolute_difference_in_changes_between_members_as_percent_of_their_mean_size": 16.2}, "optB88-vdW against rev-vdW-DF2": {"on_each_member's_sign": {"agree": 59, "disagree": 0}, "on_each_pair's_order": {"agree": 1558, "disagree": 2, "too_close_to_tell": 151}, "mean_difference": -0.0273, "mean_absolute_difference_as_percent_of_the_mean_size": 5.3, "mean_absolute_difference_in_changes_between_members_as_percent_of_their_mean_size": 9.1}, "RPBE against rev-vdW-DF2": {"on_each_member's_sign": {"agree": 27, "disagree": 27, "too_close_to_tell": 5}, "on_each_pair's_order": {"agree": 1360, "disagree": 167, "too_close_to_tell": 184}, "mean_difference": 0.756, "mean_absolute_difference_as_percent_of_the_mean_size": 78.9, "mean_absolute_difference_in_changes_between_members_as_percent_of_their_mean_size": 34.1}}}]}